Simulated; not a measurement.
{"formula": "Y2RhIr3Si4", "space_group": "P-4m2", "property": "optical response and colour of a metal", "method": {"name": "r²SCAN", "program": "dft", "known_error": "In our tests on 21 metals, its reflectance near 633 nm missed the measured one by 4 percentage points in the median, but by 19 to 28 in copper, TiN and AuAl₂, and in an earlier test by 38 in VN."}, "notes": ["The spectrum is that of independent particles, without local fields or spin–orbit coupling. The free electrons' damping isn't calculated, but taken as 0.1 eV. The transitions between bands are smeared by 0.1 eV, and their lifetimes, which would smooth peaks and dips, are left out.", "A reflectance is a flat surface's at normal incidence, and the colour is that of its mirror reflection in daylight. They and ε are means over polarisations. The film is free-standing and has that mean ε, and the sunlight is AM1.5G. The sphere is far smaller than the wavelength, and a value for a range is a mean over photon energy.", "The lowest plasmon is taken as the first energy at which ε₁ rises through zero with an ε₂ under 2, or under 5 if that zero is sharp. The strongest peak of energy loss can lie far higher. Over 8 eV ε₁ often grazes zero, so the plasmon can be many eV wide, and another zero could have counted. Its energy hasn't been tested against measurement."], "structure": {"cell": {"a": 4.109, "c": 9.802}, "sites": [["Y", "2g", 0, 0.5, 0.2546], ["Rh", "1a", 0, 0, 0], ["Ir", "1b", 0.5, 0.5, 0], ["Ir", "2g", 0, 0.5, 0.6293], ["Si", "1c", 0.5, 0.5, 0.5], ["Si", "1d", 0, 0, 0.5], ["Si", "2g", 0, 0.5, 0.8705]], "relaxed_in": "r²SCAN", "starting_structure": "a calculated one from the Alexandria database"}, "values": {"unscreened_plasma_energy_of_free_electrons_eV": 4.03, "least_unscreened_plasma_energy_over_polarisations_eV": 2.26, "polarisation_of_plasmon_and_onset": "across c", "lowest_plasmon_eV": 19.66, "interband_onset_eV": null, "reflectance_percent": {"450 nm": 43, "550 nm": 51, "633 nm": 54, "650 nm": 54}, "permittivity_at_633_nm": {"ε1": -2.6, "ε2": 16}, "interband_ε2": {"0.5 eV": 45, "0.75 eV": 34, "1 eV": 44, "1.25 eV": 33, "1.5 eV": 21, "2 eV": 15, "3 eV": 10, "5 eV": 8.0}, "plasmonic_quality_−ε1/ε2_at_633_nm": 0.16, "colour_CIELAB": {"L*": 77, "a*": -2, "b*": 8, "C*": 8}, "sunlight_absorbed_by_an_opaque_piece_percent": 43, "daylight_through_a_10_nm_film_percent": 30, "width_of_hyperbolic_range_eV": 0.0, "absorption_of_a_small_sphere_in_water_um2_per_um3": {"400 to 700 nm": 19, "700 to 1350 nm": 5.8}, "mean_interband_ε2_from_800_to_2500_nm": 36}, "ground_state": {"method": "r²SCAN", "program": "dft", "energy_above_hull_meV_per_atom": 30, "magnetic_order": "none"}, "notes_on_the_results": {"notes": ["The free electrons' plasma energy is 4.03 eV (4.7 across c and 2.3 along c). The plasmon is given for light polarised across c, where the crystal conducts best. That polarisation's ε₁ first rises through zero at 1.73 eV, but with an ε₂ of 16 that is too damped to count as a plasmon. The lowest zero that is sharp, or has little loss, is the plasmon at 19.66 eV.", "Up to 8 eV, the mean ε₂ of the transitions between bands has a local peak of 45 at 1.0 eV. For light polarised across c, the ε₂ of the transitions between bands is already over 1 at 0.3 eV, the lowest energy that is looked at, so no onset is given. A clear window, in which it stays under 1 just above the plasmon, is looked for only where the plasmon lies under 5 eV.", "At 633 nm, by axis, ε is 1.7 + 15i across c and −11 + 17i along c. Depending on the polarisation, it reflects 47% across c and 67% along c, a contrast of 19 points by the unrounded values.", "Between 0.5 and 5 eV, a small sphere of it in water absorbs with its most prominent peak at 3.64 eV, where its cross-section for each volume is 38 μm² per μm³ and ε is 0.33 + 7.1i for the polarisation that absorbs most. By 5 eV that cross-section has risen further, to 48. The sphere's plasmon needs ε₁ near −3.5 and a small ε₂.", "From 0.3 eV, the lowest energy that is looked at, to 1.06 eV, ε₁ is negative for one polarisation and positive for another, and that is the widest of several such stretches. But to count as hyperbolic it has to be larger in size than ε₂ in both, and no such range is 0.05 eV wide. Within that stretch it comes nearest at 0.76 eV, where ε is −20 + 33i across c and 29 + 46i along c.", "The remaining notes are on the crystal's structure and ground state.", "Another structure of this formula, one built by analogy with a form of Nd₂Ru₃RhSi₄, in space group P-4m2 too but with its atoms arranged differently, lies 30 meV per atom below the crystal."]}, "run_times": {"this_property": ["r²SCAN single point with independent-particle optics (10 atoms, 384 k-points, 192-point k-mesh for the optics, 136 bands, k·p interpolation between the k-points): 1.9 min on 4 vCPUs (Intel Xeon)."]}}